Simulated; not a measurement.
{"formula": "MgAg6Sn2", "space_group": "P4_2/mnm", "property": "plasma frequency and Fermi velocity", "method": {"name": "r²SCAN", "program": "The DFT code and BoltzTraP2 26.3.1", "known_error": "In our tests on 28 metals, its plasma frequencies missed the measured ones by 13% in the median and were mostly too high, most of all in the magnets Fe and FeSn, at 1.7 and 2.6 times the measured."}, "notes": ["BoltzTraP2 interpolated the bands from 441 irreducible k-points. The sums over the Fermi surface are at 300 K, without spin–orbit coupling. The plasma frequency is Drude's, unscreened. All electrons are taken to have one mean free path λ, which isn't calculated. Correlations that make electrons heavier are left out.", "The remaining notes are on the crystal's structure and ground state.", "r²SCAN puts grey tin, the reference for Sn, about 0.1 eV per atom too far below white tin, the metal (against the real difference in Mehl et al., arXiv:2010.07168). So a metal's formation energy can be about 0.1 eV too high for each Sn atom, as our fit to measured intermetallics also finds, with a wide scatter. That changes its energy above the hull only where elemental Sn is a competing phase."], "structure": {"cell": {"a": 8.924, "c": 4.266}, "sites": [["Mg", "2a", 0, 0, 0], ["Ag", "4f", 0.3351, 0.3351, 0], ["Ag", "8i", -0.0001, 0.3354, 0], ["Sn", "4g", 0.3286, 0.6714, 0]], "relaxed_in": "r²SCAN", "starting_structure": "a calculated one from the Alexandria database"}, "values": {"plasma_frequency_eV": 5.53, "rms_fermi_velocity_1e5_m_per_s": 9.01, "resistivity_times_mean_free_path_1e-16_ohm_m2": 15.0, "lowest_plasma_frequency_eV": 5.44, "highest_plasma_frequency_eV": 5.7, "resistivity_times_mean_free_path_along_best_axis_1e-16_ohm_m2": 14.6, "resistivity_times_mean_free_path_along_worst_axis_1e-16_ohm_m2": 15.3}, "ground_state": {"method": "r²SCAN", "program": "dft", "energy_above_hull_meV_per_atom": 45, "magnetic_order": "none"}, "notes_on_the_results": {"notes": ["The plasma frequency is 5.44 eV in the ab plane and 5.70 along c, with a root mean square of 5.53. On their own k-mesh, these sums have 0.27 states per eV and atom at the Fermi level.", "The resistivity times λ is 15.3 × 10⁻¹⁶ Ω m² in the ab plane and 14.6 along c, with a harmonic mean of 15.0."]}, "run_times": {"this_property": ["r²SCAN single point with band energies, 7 runs (18 atoms, 160 k-points): from 15 s (bands at 36 k-points) to 85 s (bands at 320 k-points) on 16 vCPUs, summing to 5.2 min.", "BoltzTraP2, band interpolation and Boltzmann transport, 4 runs (18 atoms): from 6 s (10 bands, 36 irreducible k-points) to 10 s (10 bands, 441 irreducible k-points) on 4 vCPUs (AMD EPYC), summing to 31 s.", "Together these used 85 vCPU-minutes."]}}